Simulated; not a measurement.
{"film": "TaN", "face": "ε-TaN(10-11)", "precursor": "TaBr5", "co_reactants": ["(CH3)3CNH2"], "about": "A calculated cycle of thermal atomic layer deposition (ALD), in growth on one face of the film itself, so it says nothing of nucleation on another material. Its values are calculated, and use a measurement only where they say so. The precursor and the process may never have been tried, and volatility wasn't calculated. * marks an adsorbed species, (g) a gas and (s) a solid. Formulas show which atoms are joined, and no multiple bonds.", "caveat": "In rev-vdW-DF2's tests of this slab with Cl, CO and an adatom, a finer k-mesh than the energies' moved an energy of adsorption by up to 0.02 eV (0.7%), a wider cell (where the site was the same) by 0.006 eV (0.3%), and more held layers by 0.03 eV (1.1%), where the percentages are of those energies' mean size. Vibrations are taken on a rigid slab, so by the reduced mass the stretch of a bond to one of its N, other than H's, can be a quarter or more too low. The film is taken to be this form of the crystal, though it may grow in another, or be amorphous.", "series": ["Thermal ALD on ε-TaN(10-11) with (CH3)3CNH2, in which the metal's precursor changes", "Thermal ALD on ε-TaN(10-11) from TaBr5, in which the co-reactant changes", "Thermal ALD from TaBr5 and (CH3)3CNH2, in which the film or its face changes"], "conditions": "TaBr5 at 10 Pa for 2 s, then (CH3)3CNH2 at 100 Pa for 10 s, each followed by 5 s in vacuum.", "method": {"slab": "The slab was cut from the crystal at rev-vdW-DF2's lattice (a = 5.210, c = 2.913 Å), and is 9.2 Å thick, with its lowest 58% of atoms held and N outermost. In rev-vdW-DF2 it had the lowest surface energy of 12 endings with the film's own formula, of 4 low-index faces that aren't polar, each in its smallest cell.", "dft": "Plane-wave PAW DFT in our DFT code. Each adsorbed fragment and each step was calculated alone on a slab about 11 to 14 Å wide. Learned potentials proposed poses and paths, and rev-vdW-DF2 gave the structures and the adsorbates' harmonic vibrations. r²SCAN+rVV10, optB88-vdW and RPBE are single points on those. optB88-vdW is close kin to rev-vdW-DF2, so their agreement shows little. RPBE has no dispersion, and can leave a molecule unbound on those structures, which acts as a false barrier to its landing, so its kinetics means little for bulky precursors.", "network": "The steps were listed by rule: the loss of each ligand, the scissions of small fragments, chosen transfers of H and of ligands, and the ways to volatile products. A step outside that list may be faster. A metal complex or silane that any of our cycles doses is taken only in the pose in which it lands, even where a step makes it on the face. Some have a form that is lower by 0.2 to about 2 eV, so such a step can be far too slow. A larger ligand breaks down only by the one or two routes that a rough search with the learned potential PET-MAD found easiest, and takes H in one order. That choice matters: for one Ru precursor, adding other cycles' carbon fragments cut the growth 7 to 600 times, and the precursor's own deposition thousands of times. On a nitride the metal can also take one NH3, or a fragment of it, which may have fewer H as ligands leave. It keeps that while its other ligands leave in one assumed order. The metal and its N then join a nitride as at a kink, bare or with one adsorbed O, or in the further run with one halogen, and nitrides can grow in every run. No N bridges two adsorbed metal atoms, and the slab's own N can be bonded to, but leaves only by way of the solid. An amine or a hydrazine gives the metal N only by breaking on the face. For crowding, species with only N, H and the metal count as a co-reactant's, whichever reactant brought their N.", "rates": "Harmonic transition-state theory, on the adsorbates' own modes less a saddle's lowest, with those under 50 cm⁻¹ raised to that, and ideal gases with their full entropy. There's no tunnelling, and equivalent paths count once. Diffusion and a molecule's landing in its adsorbed state are assumed to have no barrier. An atom joins or leaves a solid, with no barrier, as a bare adatom. On a flat face a lone one usually lies well above the solid, so the last ligand may leave more easily at a real step or island. A metal atom can also do so with one of the face's O, as at a kink, and in a further run with one halogen. Either can give etching, which may or may not be real. Where DFT's layers of a compound film's own elements, or of Al or Zn, gather into islands, atoms also pass straight between those and the solids, which can speed etching as well as growth, though a step's values are a lone adatom's. Other atoms first have to leave theirs.", "simulation": "Our own mean-field rate equations, with 15 sites a nm² and nothing fitted to measurements, ran from the clean face for up to 100 cycles. Residues can go on building up for thousands, so even a growth that isn't marked as still changing may later fall, or stop. By-products never return, one with a metal, Si or B but no C or H leaves no faster than its vapour pressure in that functional allows (where it isn't also a reactant, and the calculated solids and 100 Pa of O2 can make it up; RPBE's is often many powers of ten above the others', and can give false etching), and the face keeps its structure. In a cycle, residues stay on top and block the face, and a solid that their chemical potentials favour is only noted. The precursor was also run by itself, on the steps that all its cycles on this face share, and once more with its metal's carbides, nitrides, oxides and phosphides free to grow and one atomic layer of the film within reach. Any carbon of its own can also become graphite, with no barrier, in a third such run, and in no other. In those three its own O, and its N except on a nitride, are crowded as its other fragments are. No other solid has a surface of its own, so the model can miss the growth of an oxide that ends a real window. The cycles ended sooner only where they repeated exactly, or were very slow to integrate. Any others are marked as still changing if their deposit varied by over 5% plus 0.005 atoms a nm² in the last 30, unless they swing. A swing's mean can depend on the time steps. The metal and each calculated compound of the film's two elements can grow, with no barrier to nucleation or to mixing, though a bare metal atom reaches a compound only through its pure solid, and one atomic layer of the earlier film can react in each cycle, or in the whole of a reactant's run by itself. Many windows rest on that depth. Bare foreign adatoms that are under 1e-20 a site name no solid, unless the face also holds islands of them, or bare carbon chains.", "crowding": "A fragment's binding weakens as in DFT's layers of it, or of one with the same two or more atoms other than H, and steeply beyond the densest, which a small cell can make too sharp for a large ligand. Any other, and NH3, is raised by the layer's spreading pressure times its van der Waals footprint, and if it's volatile by at most its binding. Any attraction in DFT's layers is left out, unless single atoms gather into islands. A gas with a calculated vapour pressure counts as volatile above 1e-4 Pa, a sharp switch that can itself start or stop the growth. Only this cycle's own layers lend their curves, so another cycle on this face may crowd the same fragment differently. A molecule that may lie on top of the layer takes almost no room, so one that evaporates slowly can pile up past a layer. A metal complex's saddle is raised as its reactants are, and any other by the mean of its two sides. There are no hydrogen bonds between unlike species, so NH3 and H2O are hindered too much. In 5678 of our rev-vdW-DF2 calculations of a fragment or a saddle in a layer of another, made after this rule was chosen, the mean rise was 0.52 eV, and 0.80 eV by this rule, whose mean error was 0.50 eV (77% of the rises' mean size). 40% of those layers were of O, CO, Cl or F, and 75% on pure metals. A full layer can jam, since a step's products need their whole size in it, which can give a false lack of growth. Growth can be very sensitive to those sizes: making one residue 7% smaller cut one cycle's a hundredfold, and giving fragments that differ only in H their own sizes, in place of one, moved some onsets by over 200 K, in several functionals alike. The model also assumes that H crowds only H, that bare metal atoms crowd only each other, that a co-reactant's own O, N, halogen, Si, B, Al or Zn species crowd only each other (but for O beside a halide or oxide precursor), and that all the rest crowd each other. In DFT's layers those groups do crowd each other. The assumption stands in for a real layer's defects and for reactions on top of it, so the groups' amounts can add up to more than a real face holds. One further run has a single group. Where a layer was calculated in two cells, and its lone fragment binds more strongly in the wider one than in the narrower, that gain is left out, as is any smaller repulsion."}, "checks_against_measurements": ["This model missed our pass mark against published processes (70% of each outcome right, and temperatures within 50 K, better than guessing their median and 75% in order). So did an earlier version, whose cases guided its changes. It ran at its own doses, on flat faces, and is fitted to no case, but wasn't built blind to any. Growth counted, self-limited or not, at any temperature that the paper tried, unless one foreign solid stayed favoured. The figures are rev-vdW-DF2's. Its new cases are too few for a pass. Of 6 processes that grew the metal, it grew it in 3, but all of those are just old cases with one more dose. In 6 that grew an oxide or a nitride, it grew no metal, but nothing else either. For 7 precursors, its temperatures of decomposition were a mean 219 K from the published ones (42% of the absolute temperature; +162 K with its sign), or 120 K (23%; +40 K) if their carbon can become graphite, against 85 K for guessing their median. Many of the published ones are only upper bounds, and one is disputed. On the old cases, which are no test of the changes, it grew the metal in 19 of the 24 that did (RPBE in 4, and rev-vdW-DF2 in 2 if every adsorbate crowds every other), and wrongly in 3 of the 11 that didn't. It was off by 78 K (16%; +58 K) in 18 lowest reported temperatures of growth, against 47 K for guessing, and by 267 K (50%; +255 K) in 8 of decomposition, or 126 K (24%; +37 K) with graphite, against 86 K. Temperatures outside 50 to 650 °C count as those ends, and without graphite 9 of the 15 precursors didn't decompose below 650 °C. Most of the processes that grew the metal burn the ligands of Ru, Rh or Ir, and none confirms the model's growth from a chloride, or of a silicide or an aluminide.", "The model also missed our pass mark on published processes for Co, Cu, Ni, Pt, W and four nitrides, with no silicide or aluminide among them. They were listed beforehand, but the model was then changed after runs on closely related cycles, and a few weren't calculated. In rev-vdW-DF2 it grew the metal in 13 of 15 that did (7 if every adsorbate crowds every other, and 4 in RPBE), though two of those were only a Cu precursor's own decomposition. The count stayed at 13 until more of nitrogen's steps were added, which made it 14, but that came after these results had been seen, so the gain is no test. It grew the metal in just 2 of 12 more that had been set aside as poorer tests. It grew a conducting nitride in 2 of 10 that did, and only from 450 °C. Of 28 that gave an oxide, another nitride or nothing, it wrongly grew the conductor in 11 (4 with that crowding), and nothing in 14. With O₂ or O₃ as the only co-reactant, all 12 processes of Co, Cu, Ni and W really gave oxides, but it gave the metal in 7. It was off by a mean 122 K (23% of the absolute temperature; +89 K with its sign) in 11 lowest reported temperatures of growth, most of all on the nitrides, against 79 K for guessing their median. In 11 temperatures of decomposition, many only bounds and none on Cu or Ni, it was off by 264 K (51%; +264 K), or 135 K (26%; +84 K) with graphite, against 66 K. Those figures count as 650 °C the 2 that didn't grow below that, and the 7 that didn't decompose (1 with graphite).", "Against the tabulated enthalpies of 26 whole reactions of 12 precursors (halides, carbonyls and RuO₄), for each molecule of precursor, the mean absolute error was 1.57 eV (47% of the mean size) in rev-vdW-DF2, 1.59 (47%) in r²SCAN+rVV10, 1.94 (57%) in optB88-vdW and 1.76 (52%) in RPBE. Every one was too far uphill in every method, so the methods' spread doesn't show this error. VASP repeated three of them in all but RPBE, and was a further 0.05 to 0.36 eV uphill (2% to 13% of the error). In rev-vdW-DF2, 93 differences between them of over 0.3 eV (5.1 on average) were 15% off, and 95% had the right sign. So rev-vdW-DF2 missed our pass mark (0.5 eV and 15%). For 3 that burn two precursors' ligands, the mean absolute error was 5.53 eV (8.9% of the mean size) in rev-vdW-DF2, 4.46 (7.1%) in r²SCAN+rVV10, 5.67 (9.1%) in optB88-vdW and 4.88 (7.8%) in RPBE. So rev-vdW-DF2 missed our pass mark (the same).", "Against 15 barriers of small molecules on Ru, Rh, Ir and NiAl, derived from measurements (three are those of functionals that match molecular beams, one of them RPBE), the mean absolute error was 0.41 eV (46% of the mean size) in rev-vdW-DF2, 0.50 (55%) in r²SCAN+rVV10, 0.35 (39%) in optB88-vdW and 0.16 (18%) in RPBE. On average rev-vdW-DF2 put the 7 from the gas 0.56 eV (77%) too low, the 5 splittings on the surface 0.29 eV (31%) too low and the 3 recombinations 0.28 eV (22%) too high. In rev-vdW-DF2, 29 differences between them of over 0.2 eV (0.87 on average) were 58% off, and 86% had the right sign. So rev-vdW-DF2 missed our pass mark (0.2 eV and 25%, with differences under 50% off and 85% right in sign). RPBE met it. Trends between faces are barely tested. No measured case had a halogen, a precursor or a large ligand, or was on Mo or a silicide.", "Against 9 binding energies of H, O and small molecules on Ru, Rh and Ir, derived from measurements, the mean absolute error was 0.33 eV (29% of the mean size) in rev-vdW-DF2, 0.49 (43%) in r²SCAN+rVV10, 0.33 (29%) in optB88-vdW and 0.29 (25%) in RPBE. In rev-vdW-DF2, all of them were too strong. RPBE's error is mostly that of NH₃ and two alkanes, which it binds too weakly or not at all. In rev-vdW-DF2, 7 differences between them of over 0.2 eV (0.61 on average) were 25% off, and 100% had the right sign. So rev-vdW-DF2 missed our pass mark (0.2 eV and 25%, with differences under 50% off and 85% right in sign). Trends between faces are barely tested. No measured case had a halogen, a precursor or a large ligand, or was on Mo or a compound."], "this_network": {"fragments": 114, "steps": {"with a saddle": 174, "with no saddle on their lowest proposed path": 9, "with an estimated top": 30, "dropped, since a fragment of theirs falls apart by itself": 2, "left out for want of a value": 4}, "layers": 13, "left_out": ["Ta(NH2)Br5* + H* → Ta(NH2)Br4* + HBr*", "Ta(NH)Br5* + H* → Ta(NH)Br4* + HBr*", "Ta(NH3)Br4* → Ta(HBr)(NH2)Br3*", "Ta(NH)Br4* → Ta(HBr)NBr3*"]}, "how_steps_are_given": "Each functional's list is the reaction energy and the barrier (electronic, in eV), and log10 of the rate constant per second at 200, 300 and 400 °C. All are for the bare face, and count from reactants that lie apart, so crowding changes them. A rate is the constant times each reactant's coverage, and a landing's is for one site at its dose's pressure. The bonds and the prefactor are rev-vdW-DF2's, and the prefactor goes with the electronic barrier at 300 °C. The lists of fastest steps rank only scissions, chosen transfers and desorption, and not additions or most other reverse steps, which may be faster.", "cycle": {"simulation": "rev-vdW-DF2's at 400 °C", "outcome": "etching, with solid C favoured", "route": "A closed route for one unit of film, which doesn't run at any useful rate. It's pieced together from the commonest steps in any of that simulation's cycles, with a preference for taking up a co-reactant and for ordinary by-products.", "net": {"reaction": "TaBr5(g) + 5/3 (CH3)3CNH2(g) → TaN(s) + 5/3 CH3C(CH2)CH3(g) + 1/3 N2(g) + 5 HBr(g)", "electronic energy, and free energy at 200, 300 and 400 °C with each gas at 1 bar, in eV": {"rev-vdW-DF2": [3.85, 0.27, -0.33, -0.92], "r²SCAN+rVV10": [4.24, 0.66, 0.07, -0.53], "optB88-vdW": [4.01, 0.43, -0.16, -0.76], "RPBE": [3.67, 0.09, -0.51, -1.1]}, "agreement": "The functionals disagree on the sign at 300 °C, where they differ by up to 0.58 eV, or 217% of its mean size."}, "doses": [{"dose": "TaBr5", "sum": "2/3 TaN(s) + TaBr5(g) + N* → 5/3 TaNBr3*", "steps": [{"step": "TaBr5(g) → TaBr3* + 2 Br*", "note": "No minimum was found for TaBr5*, whose pieces stand for it.", "rev-vdW-DF2": [-7.22, 0.0, 3.5, 3.5, 3.4], "r²SCAN+rVV10": [-7.85, 0.0, 3.5, 3.5, 3.4], "optB88-vdW": [-7.26, 0.0, 3.5, 3.5, 3.4], "RPBE": [-4.98, 0.0, 3.5, 3.5, 3.4]}, {"step": "TaBr3* + N* → TaNBr3*", "rev-vdW-DF2": [-0.87, 0.83, 3.9, 5.5, 6.6], "r²SCAN+rVV10": [-0.95, 0.91, 3.1, 4.8, 6.0], "optB88-vdW": [-0.91, 0.8, 4.3, 5.8, 6.8], "RPBE": [-1.14, 0.61, 6.3, 7.4, 8.2], "bonds_at_the_saddle": "Ta–N 3.47 Å", "log10_prefactor": 12.8}, {"step": "TaN(s) → TaN*, as at a kink, with no saddle by assumption", "times": "2/3", "reaction_energy_eV": {"rev-vdW-DF2": 1.39, "r²SCAN+rVV10": 1.53, "optB88-vdW": 1.29, "RPBE": 1.14}}, {"step": "TaN* + Br* → TaNBr*", "times": "2/3", "rev-vdW-DF2": [-0.06, 0.32, 9.0, 9.6, 10.0], "r²SCAN+rVV10": [-0.09, 0.28, 9.3, 9.9, 10.2], "optB88-vdW": [0.01, 0.32, 9.0, 9.6, 10.0], "RPBE": [-0.23, 0.24, 9.8, 10.3, 10.6], "bonds_at_the_saddle": "Ta–Br 3.33 Å", "log10_prefactor": 12.4}, {"step": "TaNBr* + Br* → TaNBr2*", "times": "2/3", "rev-vdW-DF2": [0.16, 0.46, 7.4, 8.2, 8.8], "r²SCAN+rVV10": [0.12, 0.46, 7.4, 8.3, 8.9], "optB88-vdW": [0.1, 0.48, 7.2, 8.1, 8.7], "RPBE": [0.14, 0.53, 6.7, 7.7, 8.3], "bonds_at_the_saddle": "Ta–Br 3.12 Å", "log10_prefactor": 12.3}, {"step": "TaNBr2* + Br* → TaNBr3*", "times": "2/3", "note": "Its lowest proposed path had no saddle. Any further barrier is the height of a pose on that path over the lowest one.", "rev-vdW-DF2": [0.64, 0.64, 5.9, 7.2, 8.1], "r²SCAN+rVV10": [0.75, 0.75, 4.8, 6.3, 7.3], "optB88-vdW": [0.66, 0.66, 5.8, 7.1, 8.0], "RPBE": [0.63, 0.63, 6.1, 7.3, 8.2], "log10_prefactor": 12.9}]}, {"dose": "(CH3)3CNH2", "sum": "5/3 TaNBr3* + 5/3 (CH3)3CNH2(g) → 5/3 TaN(s) + 5/3 CH3C(CH2)CH3(g) + 1/3 N2(g) + 5 HBr(g) + N*", "steps": [{"step": "(CH3)3CNH2(g) → (CH3)3CNH2*", "times": "5/3", "rev-vdW-DF2": [-1.96, 0.0, 5.0, 4.9, 4.9], "r²SCAN+rVV10": [-2.16, 0.0, 5.0, 4.9, 4.9], "optB88-vdW": [-2.07, 0.0, 5.0, 4.9, 4.9], "RPBE": [-1.05, 0.0, 5.0, 4.9, 4.9]}, {"step": "(CH3)3CNH2* → CH3C(CH3)CH3* + NH2*", "times": "5/3", "note": "In DFT further bonds parted beyond its top.", "rev-vdW-DF2": [-0.98, 1.18, 2.8, 4.8, 6.1], "r²SCAN+rVV10": [-1.14, 1.28, 1.7, 3.8, 5.3], "optB88-vdW": [-1.01, 1.13, 3.4, 5.2, 6.5], "RPBE": [-0.53, 1.23, 2.4, 4.4, 5.8], "bonds_at_the_saddle": "C–N 2.50 Å", "log10_prefactor": 15.1}, {"step": "TaNBr3* → TaNBr2* + Br*", "times": "5/3", "note": "Its lowest proposed path had no saddle. Any further barrier is the height of a pose on that path over the lowest one.", "rev-vdW-DF2": [-0.64, 0.0, 13.0, 13.1, 13.1], "r²SCAN+rVV10": [-0.75, 0.0, 13.0, 13.1, 13.1], "optB88-vdW": [-0.66, 0.0, 13.0, 13.1, 13.1], "RPBE": [-0.63, 0.0, 13.0, 13.1, 13.1], "log10_prefactor": 13.1}, {"step": "CH3C(CH3)CH3* → CH3C(CH2)CH3* + H*", "times": "5/3", "rev-vdW-DF2": [-1.21, 0.11, 12.6, 12.7, 12.8], "r²SCAN+rVV10": [-1.29, 0.18, 11.9, 12.1, 12.2], "optB88-vdW": [-1.13, 0.12, 12.5, 12.6, 12.7], "RPBE": [-0.89, 0.06, 13.0, 13.1, 13.1], "bonds_at_the_saddle": "C–H 1.47 Å", "log10_prefactor": 13.7}, {"step": "CH3C(CH2)CH3* → CH3C(CH2)CH3(g)", "times": "5/3", "rev-vdW-DF2": [1.93, 1.93, -2.0, 1.5, 3.9], "r²SCAN+rVV10": [2.23, 2.23, -5.2, -1.2, 1.7], "optB88-vdW": [1.9, 1.9, -1.7, 1.7, 4.1], "RPBE": [0.57, 0.57, 12.5, 13.1, 13.1], "log10_prefactor": 18.4}, {"step": "TaNBr2* → TaNBr* + Br*", "times": "5/3", "rev-vdW-DF2": [-0.16, 0.3, 9.1, 9.6, 10.0], "r²SCAN+rVV10": [-0.12, 0.33, 8.8, 9.4, 9.8], "optB88-vdW": [-0.1, 0.38, 8.3, 9.0, 9.5], "RPBE": [-0.14, 0.38, 8.3, 9.0, 9.4], "bonds_at_the_saddle": "Ta–Br 3.12 Å", "log10_prefactor": 12.3}, {"step": "TaNBr* → TaN* + Br*", "times": "5/3", "rev-vdW-DF2": [0.06, 0.38, 8.3, 9.0, 9.5], "r²SCAN+rVV10": [0.09, 0.37, 8.4, 9.1, 9.6], "optB88-vdW": [-0.01, 0.3, 9.1, 9.7, 10.1], "RPBE": [0.23, 0.47, 7.4, 8.2, 8.8], "bonds_at_the_saddle": "Ta–Br 3.33 Å", "log10_prefactor": 12.4}, {"step": "TaN* → TaN(s), as at a kink, with no saddle by assumption", "times": "5/3", "reaction_energy_eV": {"rev-vdW-DF2": -1.39, "r²SCAN+rVV10": -1.53, "optB88-vdW": -1.29, "RPBE": -1.14}}, {"step": "NH2* → NH* + H*", "times": "5/3", "rev-vdW-DF2": [-0.64, 1.0, 4.3, 5.8, 6.9], "r²SCAN+rVV10": [-0.66, 1.03, 3.9, 5.5, 6.7], "optB88-vdW": [-0.66, 1.06, 3.6, 5.3, 6.5], "RPBE": [-0.55, 1.1, 3.2, 4.9, 6.2], "bonds_at_the_saddle": "N–H 1.44 Å", "log10_prefactor": 14.6}, {"step": "NH* → H* + N*", "times": "5/3", "rev-vdW-DF2": [-0.04, 1.58, -2.6, 0.1, 2.0], "r²SCAN+rVV10": [-0.03, 1.64, -3.1, -0.3, 1.6], "optB88-vdW": [-0.07, 1.62, -3.0, -0.2, 1.8], "RPBE": [-0.02, 1.62, -2.9, -0.2, 1.8], "bonds_at_the_saddle": "N–H 1.46 Å", "log10_prefactor": 14.1}, {"step": "Br* + H* → HBr*", "times": "5", "rev-vdW-DF2": [2.73, 2.85, -16.5, -11.2, -7.5], "r²SCAN+rVV10": [2.93, 3.04, -18.6, -12.9, -8.9], "optB88-vdW": [2.76, 2.89, -16.9, -11.5, -7.8], "RPBE": [2.65, 2.71, -15.0, -9.9, -6.4], "bonds_at_the_saddle": "Br–H 1.48 Å", "log10_prefactor": 13.9}, {"step": "HBr* → HBr(g)", "times": "5", "rev-vdW-DF2": [0.85, 0.85, 6.2, 7.7, 8.7], "r²SCAN+rVV10": [0.94, 0.94, 5.3, 6.9, 8.0], "optB88-vdW": [0.88, 0.88, 5.9, 7.4, 8.4], "RPBE": [0.31, 0.31, 11.9, 12.4, 12.7], "log10_prefactor": 15.1}, {"step": "2 N* → N2*", "times": "1/3", "rev-vdW-DF2": [1.3, 2.31, -12.0, -7.7, -4.7], "r²SCAN+rVV10": [1.34, 2.43, -13.4, -8.8, -5.6], "optB88-vdW": [1.47, 2.42, -13.2, -8.7, -5.5], "RPBE": [1.51, 2.54, -14.5, -9.8, -6.4], "bonds_at_the_saddle": "N–N 2.07 Å", "log10_prefactor": 12.6}, {"step": "N2* → N2(g)", "times": "1/3", "rev-vdW-DF2": [1.8, 1.8, -2.1, 1.2, 3.4], "r²SCAN+rVV10": [2.04, 2.04, -4.6, -0.9, 1.7], "optB88-vdW": [1.78, 1.78, -1.9, 1.3, 3.6], "RPBE": [0.93, 0.93, 7.2, 8.8, 10.0], "log10_prefactor": 17.0}]}]}, "competing_reactions": {"fastest_steps_of_each_reactant_and_ligand": {"(CH3)3CNH2*": [{"step": "(CH3)3CNH2* → (CH3)3CNH* + H*", "rev-vdW-DF2": [-1.09, 0.82, 6.1, 7.3, 8.2], "r²SCAN+rVV10": [-1.16, 0.86, 5.7, 7.0, 7.9], "optB88-vdW": [-1.12, 0.85, 5.7, 7.0, 7.9], "RPBE": [-0.76, 0.87, 5.5, 6.8, 7.8], "bonds_at_the_saddle": "N–H 1.35 Å", "log10_prefactor": 14.5}, {"step": "(CH3)3CNH2* → CH3C(CH3)CH3* + NH2*", "values": "as above"}, {"step": "(CH3)3CNH2* → (CH3)3CNH2(g)", "rev-vdW-DF2": [1.96, 1.96, -2.6, 0.8, 3.2], "r²SCAN+rVV10": [2.16, 2.16, -4.7, -0.9, 1.7], "optB88-vdW": [2.07, 2.07, -3.8, -0.1, 2.4], "RPBE": [1.05, 1.05, 7.1, 8.8, 10.0], "log10_prefactor": 18.0}]}, "the_precursor_alone": {"about": "One dose and purge of the precursor on the clean face at 400 °C, in rev-vdW-DF2's simulation.", "gases_given_off_less_taken_up_per_nm2": {"TaBr4(g)": 12, "TaBr5(g)": -11}, "left_on_each_nm2": {"Br*": 3.1, "TaNBr3*": 1.3, "N*": 1.0}, "doubt": "For its gases to leave at 400 °C, the model's crowding has to weaken their binding: TaBr4's by at least 2.8 eV. On a real face they may stay, or react in another way.", "one_of_its_routes": "TaBr5(g) → TaBr4(g) + Br*", "steps": [{"step": "TaBr5(g) → TaBr3* + 2 Br*", "values": "as above"}, {"step": "TaBr3* + Br* → TaBr4*", "rev-vdW-DF2": [0.76, 0.95, 2.3, 4.0, 5.3], "r²SCAN+rVV10": [0.8, 0.99, 1.9, 3.7, 5.0], "optB88-vdW": [0.74, 0.99, 1.9, 3.7, 5.0], "RPBE": [0.64, 0.97, 2.1, 3.9, 5.2], "bonds_at_the_saddle": "Ta–Br 3.13 Å", "log10_prefactor": 12.4}, {"step": "TaBr4* → TaBr4(g)", "rev-vdW-DF2": [5.45, 5.45, -38.5, -28.6, -21.6], "r²SCAN+rVV10": [5.73, 5.73, -41.5, -31.1, -23.8], "optB88-vdW": [5.45, 5.45, -38.6, -28.6, -21.7], "RPBE": [3.45, 3.45, -17.2, -11.0, -6.7], "log10_prefactor": 19.3}]}, "by_thermodynamics": {"about": "Each reactant's most favourable overall reaction by itself or with the film, whatever its rate, among the calculated solids and this network's gases, by rev-vdW-DF2's free energy at 300 °C.", "TaBr5": "none", "(CH3)3CNH2": {"reaction": "5 TaN(s) + (CH3)3CNH2(g) → Ta5N6(s) + 5/4 C(s) + 11/4 CH4(g)", "electronic energy, and free energy at 200, 300 and 400 °C with each gas at 1 bar, in eV": {"rev-vdW-DF2": [-1.38, -2.75, -2.98, -3.21], "r²SCAN+rVV10": [-1.36, -2.74, -2.97, -3.19], "optB88-vdW": [-1.55, -2.92, -3.15, -3.38], "RPBE": [-1.31, -2.68, -2.91, -3.14]}, "agreement": "The functionals agree on the sign at 300 °C, where they differ by up to 0.24 eV, or 8% of its mean size."}}, "decomposition_in_the_gas": {"method": "Single points in Gaussian bases in our DFT code, on PBE0-D3(BJ) structures, for the single steps that a search with the learned potential OrbMol-v2 found likeliest. Saddles have transition-state theory's rates, and bonds that break without one a ceiling, from rejoining at every collision. The rates are for 10 Pa of the vapour in 100 Pa of N2, and are forward ones alone, so less is lost where the products rejoin. Surfaces, chains and routes of several steps aren't counted, and can be far faster. Against 5 measured rates of silanes' and aluminium alkyls' eliminations at high pressure, the rates were off by a mean factor of 18.1 in ωB97M-V, 19.8 in PBE0-D3(BJ) and 86.0 in r²SCAN-D4. As free-energy barriers, in ωB97M-V, 8 differences between them of over 0.2 eV (0.68 on average) were 29% off, and 100% had the right sign. So ωB97M-V missed our pass mark (tenfold, with differences under 50% off and 85% right in sign). No transition metal's rate was checked, nor the slowing at low pressure. These rates aren't in the simulation.", "TaBr5": {"fastest_at_400_°C": "TaBr5 → TaBr4 + Br", "log10 of a ceiling on the calculated channels' forward rate per second at 200, 300 and 400 °C": {"ωB97M-V": [-10.3, -5.7, -2.6], "PBE0-D3(BJ)": [-13.0, -7.9, -4.4], "r²SCAN-D4": [-14.1, -8.8, -5.1], "ωB97M(2)": [-13.2, -8.0, -4.5], "CCSD(T)": [-12.8, -7.7, -4.2]}}, "(CH3)3CNH2": {"fastest_at_400_°C": "(CH3)3CNH2 → CH3C(CH3)NH2 + CH3", "log10 of a ceiling on the calculated channels' forward rate per second at 200, 300 and 400 °C": {"ωB97M-V": [-17.9, -11.6, -7.0], "PBE0-D3(BJ)": [-16.1, -9.9, -5.6], "r²SCAN-D4": [-13.8, -7.9, -3.9], "ωB97M(2)": [-18.6, -12.3, -7.6], "CCSD(T)": [-18.3, -11.8, -7.1]}}}}, "simulated_growth": {"about": "Simulated every 25 °C. Growth is the metal's atoms a nm² in the last cycle, and counts from 0.15. It's unlimited, as in chemical vapour deposition, if it's over 30 or if a dose of the precursor by itself still deposits over a quarter as much after 200 to 1,900 s of it, on the shared steps, which lack any traps or routes that this cycle's add. That deposit may then still be changing, by tenfold or more. What one reactant deposits otherwise is named at about that share, and etching is a net loss of the metal. Such rates assume an endless supply of gas. Self-limited growth needn't be saturated, since the cycle may clear the residues that stop a reactant by itself. A window is where growth is self-limited, the metal's share of the deposit is within 9 at.% of the film's, the precursor doesn't go on depositing with its residues, and no foreign solid is named. One is named only if it's favoured at the end of every dose (in unlimited growth, of the precursor's), among the elements and the incomplete set of compounds, nearly all binary, that were calculated. The face also has to hold over one atom a nm² of each of its foreign elements, even if only in whole ligands, so a solid may be favoured within a window too. Of several, the one that gains most for each of its atoms is named, though another may be more stable. All four functionals put every checked deposition from a halide, a carbonyl or RuO4 too far uphill, by about half of its enthalpy's mean size, so a lack of growth, or etching, may be false even where they agree.", "doubt": "On a nitride the model has only some of the states through which a real cycle may run, and the metal has to lose its halogens and organic ligands before it joins the film. That can decide the outcome, so a lack of growth may be false. Up to 400 °C the film is etched as TaBr4 in only some functionals (400 °C in rev-vdW-DF2), so that may be their error.", "rev-vdW-DF2": {"outcomes": {"50 to 200 °C": "no growth of TaN", "225 to 250 °C": "no growth of TaN, with solid Ta3Br7 favoured", "275 °C": "no growth of TaN", "300 to 375 °C": "no growth of TaN, with solid C favoured", "400 to 425 °C": "etching, with solid C favoured", "450 to 650 °C": "no growth of TaN, with solid C favoured"}, "°C": [100, 150, 200, 250, 300, 350, 400], "Ta in a cycle": [0, 0, 0, 0, -0.0058, -0.026, -0.23], "N in a cycle": [0, 0, 0, 0, 0, -0.026, -0.23], "Ta from the precursor alone": [0, 0, 0, 0, -0.023, -0.19, "etches all within reach"], "still_changing_in_the_last_cycle": "225, 300 and 400 to 450 °C", "at_375_°C_where_the_cycles_give_no_growth": {"left_on_each_nm2": {"N*": 3.6, "CH2CC*": 1.7, "TaNBr3*": 1.4, "Br*": 1.1}}}, "r²SCAN+rVV10": {"outcomes": {"50 to 175 °C": "no growth of TaN", "200 to 300 °C": "no growth of TaN, with solid Ta3Br7 favoured", "325 °C": "no growth of TaN", "350 to 650 °C": "no growth of TaN, with solid C favoured"}, "°C": [100, 150, 200, 250, 300, 350, 400], "Ta in a cycle": [0, 0, 0, 0, 0, 0, -0.058], "N in a cycle": [0, 0, 0, 0, 0, 0, -0.058], "Ta from the precursor alone": [0, 0, 0, 0, 0, -0.037, -0.22], "still_changing_in_the_last_cycle": "425 to 475 °C", "at_400_°C_where_the_cycles_give_no_growth": {"left_on_each_nm2": {"N*": 3.6, "CH2CC*": 1.9, "TaNBr3*": 1.3, "Br*": 1.0}}}, "optB88-vdW": {"outcomes": {"50 to 100 °C": "no growth of TaN, with solid Ta3Br7 favoured", "125 to 200 °C": "no growth of TaN", "225 °C": "no growth of TaN, with solid Ta3Br7 favoured", "250 °C": "no growth of TaN", "275 to 400 °C": "no growth of TaN, with solid C favoured", "425 °C": "etching, with solid C favoured", "450 to 650 °C": "no growth of TaN, with solid C favoured"}, "°C": [100, 150, 200, 250, 300, 350, 400], "Ta in a cycle": [0, 0, 0, -0.0082, -0.008, -0.0053, -0.076], "N in a cycle": [0, 0, 0, -0.0081, 0, -0.0052, -0.076], "Ta from the precursor alone": [0, 0, 0, 0, -0.23, 0, "etches all within reach"], "still_changing_in_the_last_cycle": "300 and 425 to 450 °C", "at_400_°C_where_the_cycles_give_no_growth": {"left_on_each_nm2": {"N*": 3.6, "TaNBr3*": 1.7, "CH2CC*": 1.4, "Br*": 0.69}}}, "RPBE": {"outcomes": {"50 to 425 °C": "no growth of TaN", "450 to 475 °C": "etching", "500 to 525 °C": "etching, with solid C favoured", "550 to 650 °C": "no growth of TaN, with solid C favoured"}, "°C": [100, 150, 200, 250, 300, 350, 400], "Ta in a cycle": [-0.0085, 0, 0, -0.0067, 0, 0, -0.047], "N in a cycle": [-0.0085, 0, 0, 0, 0, 0, -0.047], "Ta from the precursor alone": [0, -0.0085, 0, 0, -0.061, 0, "etches all within reach"], "still_changing_in_the_last_cycle": "125, 275, 525 to 575 and 625 °C", "where_the_film_loses_almost_only_N,_which_can't_last": "600 °C", "at_400_°C_where_the_cycles_give_no_growth": {"left_on_each_nm2": {"N*": 3.6, "TaNBr3*": 2.2, "Br*": 0.84}}}, "rev-vdW-DF2, if every adsorbate crowds every other": {"50 to 225 °C": "no growth of TaN", "250 to 350 °C": "no growth of TaN, with solid Ta3Br7 favoured", "375 to 525 °C": "no growth of TaN", "550 to 650 °C": "no growth of TaN, with solid C favoured"}, "rev-vdW-DF2, if a metal atom can join or leave the film with one halogen, as at a kink": {"50 to 350 °C": "no growth of TaN", "375 °C": "no growth of TaN, with solid C favoured", "400 to 425 °C": "etching, with solid C favoured", "450 to 650 °C": "no growth of TaN, with solid C favoured"}}, "one_simulated_cycle": {"about": "Cycle 100 of rev-vdW-DF2's simulation at 400 °C, on each nm². Only the largest amounts are given.", "doses": [{"dose": "TaBr5", "gases_given_off_less_taken_up": {"TaBr4(g)": 1.2, "TaBr5(g)": -0.95, "N2(g)": 0.062, "H2(g)": 0.0065}, "left_after_its_purge": {"N*": 3.6, "CH2CC*": 2.1, "Br*": 1.2, "TaNBr3*": 1.1}, "change_in_solids": {"TaN(s)": -0.72, "Ta5N6(s)": 0.079}}, {"dose": "(CH3)3CNH2", "gases_given_off_less_taken_up": {"N2(g)": 0.063, "H2(g)": 0.039, "(CH3)3CNH2(g)": -0.011, "TaBr5(g)": 0.0085}, "left_after_its_purge": {"N*": 3.6, "CH2CC*": 2.1, "Br*": 1.2, "TaNBr3*": 1.1}, "change_in_solids": {"TaN(s)": 0.48, "Ta5N6(s)": -0.079}}], "atoms_still_piling_up_in_each_cycle": {"C": 0.043, "H": 0.029}}, "simulated_window_up_to_400_°C": {"rev-vdW-DF2": "none", "r²SCAN+rVV10": "none", "optB88-vdW": "none", "RPBE": "none", "agreement": "No functional has one.", "rev-vdW-DF2, if every adsorbate crowds every other": "none", "rev-vdW-DF2, if the steps whose tops weren't found have no barrier": "none", "rev-vdW-DF2, if a metal atom can join or leave the film with one halogen, as at a kink": "none"}}